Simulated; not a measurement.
{"film": "amorphous Nb₂O₅", "gas": "H₂S", "bond": "Nb–O", "reaction": "Nb–O + H₂S → Nb–SH + H–O", "method": "Plane-wave PAW DFT in VASP 6.6.1, at Γ, in fixed periodic cells with one molecule and no spin. The learned potential PET-MAD, with D3(BJ), proposed paths from each bond's roomiest sides, chose the bonds that DFT repeats, and chose the optimiser's steps. r²SCAN+rVV10 converged every minimum and saddle on its own forces at 400 eV, and relaxed down both sides of each saddle. Vibrations, and the energies that an outcome or a doubt quotes, are also at those settings. The other energies are single points at those structures, at 600 eV and with harder PAW datasets for most non-metals, in r²SCAN+rVV10, r²SCAN, rev-vdW-DF2 and PBE0-D3(BJ), of which the last three may prefer other structures. The top and the products were also tried as a triplet and with opposed spins, in r²SCAN+rVV10.", "cells": "The film is modelled by 6 periodic cells, with no surface, which were chosen from 8 for a low energy and a wide gap. First the learned potential PET-MAD-S 1.6 quenched them from the melt at a median of about 60 K/ps, with springs to keep hot anions from pairing. r²SCAN, in an earlier build of our DFT code, then aged each by keeping whichever of over 100 local disturbances lowered it, and r²SCAN+rVV10 relaxed it to zero stress. This record uses 3 of them, with their atoms relaxed again in VASP.", "atoms_in_a_cell": {"Nb": 30, "O": 75}, "check_against_measurements": "These reactions missed our check against the literature, which is thin, and covers only H₂O and H₂ at Si–O, Ge–O, Si–Si and Si–N. With zero-point energies, r²SCAN+rVV10's lowest energies of reaction were 0.5 to 1.6 eV under four measured enthalpies, in silica, a sodium silicate and amorphous silicon, with one sign right. That mean error of 1.1 eV, or 530% of their size, misses both our first mark of 35% and the looser 0.3 eV that replaced it. Looking afterwards, we found each measured value between our lowest and typical ones, so these quickly made cells' most strained bonds are probably weaker than those that such measurements see. Only two of three measured orders were right, as H₂ came out harder to free from silicon than from its nitride. Two barriers met their mark of 25% on average, which says little: H₂'s release from silicon was 36% too high, and SiO₂'s typical barrier for H₂O matched a value that a model only extrapolates from the growth of cracks.", "known_errors": "In 14 such reactions of small molecules, all four functionals put the top too low against CCSD(T), by 0.16 to 0.23 eV on average (12 to 18%). So their agreement doesn't bound the error, and a rate may be 10³ to 10⁴ times too high at 25 °C, though tunnelling would raise the true one. Their energies of reaction were 0.03 to 0.05 eV off (4 to 8%). At 26 bonds in films, none of them a sulphide or selenide, our second DFT code agreed in r²SCAN+rVV10 to about 0.01 eV (1 to 2%). So did a 2×2×2 mesh, but for In₂O₃ and silicon's Si–Si, where it was 0.05 to 0.08 eV higher (3 to 13%). The search can miss the molecule's lowest pose near a bond, which leaves a barrier too low. The rest is by the learned potential. In a cell twice as wide, tops moved by 0.05 eV on average (3%) and products by 0.08 eV (13%), mostly down. The choice of random bonds leaves a typical value unsure by about 0.2 eV (11% of a top, and 27% of an energy of reaction), and a lowest value depends on these cells' few most strained bonds. The search is less sure in a film with a metal. In three of six such cases, twice the effort found a top or products 0.3 to 0.4 eV lower (about half the lowest values' mean size). It moved medians by up to 0.4 eV (45% of their mean size) for H₂O, and by up to 1.9 eV (160%) for HBr in Al₂O₃, so a large molecule's typical values in a dense film mean little.", "definitions": "The molecule H–Y splits across one of the film's bonds M–X, to give M–Y and X–H. Here M is Nb, X is O, and Y is the molecule's S. At a metal, Y usually ends among several cations, of which M is only one and needn't be the nearest, so a film's different bonds can give much the same products. Energies over the free gas include the strain of making room in a cell of fixed volume, which a surface would spare, and which can outweigh the bonds' own energies in a dense film or for a large molecule. The molecule reacts alone, inside the film. A second molecule, a surface, a charge or a radical can lower the barrier greatly. Other reactions, as where H goes to an atom that isn't bonded to M, weren't searched, and may be easier or end lower. These products too may lie lower once they have moved further apart. The top is the path's highest saddle, and the barrier counts from the lowest minimum found before it, which is usually the intact molecule near the bond or bound to M. Its way through the film to that minimum isn't included, and may be the slower step. The potential also proposed other forms of the molecule and of the products near the path's two ends, and the ways between those and the path weren't followed. The energy of reaction is that of the products' lowest form found. Where the film relaxed lower once the gas was taken away, energies count from that. Rates are for one bond, by harmonic transition-state theory, with no tunnelling or back reaction. Only the molecule, M, X and X's own H vibrate, none more softly than 60 cm⁻¹. A prefactor goes with the barrier as given, and so holds the zero-point term. The rate at 1 bar is the rate once there times the chance that a molecule is there, in equilibrium with an ideal gas, and free energies have each gas at 1 bar. The film needn't last at these temperatures.", "search": "The cells have 515 such bonds. The potential searched 24 at random, and 24 more whose tops or products were their cell's lowest in a quicker look at the rest. At the random ones it found a saddle at 14, products that didn't last at 5, other bonds reacting too or instead at 4 and the molecule splitting at another bond first at 1. Those counts aren't DFT's.", "summary_eV": {"the lowest top over the free gas": {"r²SCAN+rVV10": -0.08, "r²SCAN": 0.36, "rev-vdW-DF2": 0.03, "PBE0-D3(BJ)": -0.08, "note": "Of the 6 bonds studied, the molecule splits at another bond first at 1. The path's stretches weren't all joined by saddles' own descents, so it may have a further hump."}, "the barrier at the bond with the lowest top": {"r²SCAN+rVV10": 0.23, "r²SCAN": 0.23, "rev-vdW-DF2": 0.27, "PBE0-D3(BJ)": 0.19, "note": "Of the 6 bonds studied, the molecule splits at another bond first at 1. The path's stretches weren't all joined by saddles' own descents, so it may have a further hump."}, "the lowest energy of reaction": {"r²SCAN+rVV10": -0.7, "r²SCAN": -0.26, "rev-vdW-DF2": -0.54, "PBE0-D3(BJ)": -0.68, "note": "M and X stay bonded."}, "a typical top over the free gas": {"r²SCAN+rVV10": 0.85, "r²SCAN": 1.29, "rev-vdW-DF2": 0.91, "PBE0-D3(BJ)": 0.85, "note": "It's over 2 bonds. The potential found a path of this reaction's own at only 14 of 24 random bonds. Of the 3 typical bonds studied, the molecule splits at another bond first at 1. M and X stay bonded at 2 of them."}, "a typical barrier": {"note": "None is given at a metal, where it would mostly measure dragging a bound molecule from another cation to a crowded bond."}, "a typical energy of reaction": {"r²SCAN+rVV10": 0.49, "r²SCAN": 0.96, "rev-vdW-DF2": 0.55, "PBE0-D3(BJ)": 0.6, "note": "It's over 3 bonds. The potential found a path of this reaction's own at only 14 of 24 random bonds. M and X stay bonded at 2 of them."}}, "methods_agree_on": {"the sign of the lowest energy of reaction": true, "the sign of a typical energy of reaction": true, "the order of the bonds' tops": true, "the order of their energies of reaction": false}, "bonds": [{"cell": 1, "atoms_M_and_X": [29, 105], "chosen_for": "being typical", "outcome": "The path has one saddle. The barrier counts from another minimum of the molecule's, which lies 0.26 eV under the path's start. The products' lowest form is 0.17 eV under the path's own end. M and X stay bonded in the products.", "over_the_free_gas_and_the_bare_film_eV": {"before the top": {"r²SCAN+rVV10": 0.4, "r²SCAN": 0.86, "rev-vdW-DF2": 0.47, "PBE0-D3(BJ)": 0.32}, "top": {"r²SCAN+rVV10": 0.72, "r²SCAN": 1.19, "rev-vdW-DF2": 0.75, "PBE0-D3(BJ)": 0.71}, "products": {"r²SCAN+rVV10": 0.24, "r²SCAN": 0.72, "rev-vdW-DF2": 0.28, "PBE0-D3(BJ)": 0.19}}, "barrier_eV": {"r²SCAN+rVV10": 0.32, "r²SCAN": 0.33, "rev-vdW-DF2": 0.29, "PBE0-D3(BJ)": 0.39}, "r²SCAN+rVV10": {"zero-point_energies_to_add_eV": {"before the top": 0.12, "top": 0.04, "products": 0.18}, "top's_imaginary_wavenumber_with_the_rest_of_the_film_held_per_cm": 394, "bare_film": {"M's_neighbours_Å": "O 1.87, O 1.94, O 1.95, O 2.04, O 2.12, O 2.22, O 2.56", "X's_neighbours_Å": "Nb 1.89, Nb 1.94", "angles_at_X_from_M_degrees": [166], "distances_Å": {"M–X": 1.94}, "Bader_charges": {"M": 2.83, "X": -1.12}, "gap_at_Γ_eV": {"r²SCAN+rVV10": 3.07, "PBE0-D3(BJ)": 4.86}}, "before the top": {"distances_Å": {"M–X": 1.99, "M–Y": 2.65, "Y–H": 1.34, "X–H": 2.52}, "Bader_charges": {"M": 2.78, "X": -1.09, "Y": 0.09, "H": 0.0}, "Y's_neighbours_Å": "H 1.34, H 1.35, Nb 2.65, Nb 3.11", "gap_at_Γ_eV": {"r²SCAN+rVV10": 2.64, "PBE0-D3(BJ)": 4.26}}, "top": {"distances_Å": {"M–X": 2.1, "M–Y": 2.87, "Y–H": 1.51, "X–H": 1.31}, "Bader_charges": {"M": 2.79, "X": -1.14, "Y": -0.28, "H": 0.37}, "other_bonds_changed": {"made": {"Nb–S(Y)": 1}}, "gap_at_Γ_eV": {"r²SCAN+rVV10": 2.41, "PBE0-D3(BJ)": 3.96}}, "products": {"distances_Å": {"M–X": 2.17, "M–Y": 2.62, "Y–H": 3.16, "X–H": 1.0}, "Bader_charges": {"M": 2.75, "X": -1.26, "Y": -0.32, "H": 0.65}, "Y's_neighbours_Å": "H 1.34, Nb 2.62, Nb 2.62", "other_bonds_changed": {"made": {"Nb–S(Y)": 1}}, "gap_at_Γ_eV": {"r²SCAN+rVV10": 2.26, "PBE0-D3(BJ)": 3.8}}, "atoms_about_M_at_the_top_Å": "Nb(M) 0.00 0.00 0.00; O -0.40 -1.69 -0.72; O -1.89 -0.04 0.24; O(X) 1.86 -0.87 0.41; O 0.24 1.30 1.66; O 0.45 0.35 -2.06; O -0.66 2.05 -0.47; H(H) 2.25 0.28 -0.06; O -0.11 -1.05 2.15; S(Y) 2.24 1.70 -0.60; Nb 0.02 2.42 -2.19; H 2.28 2.31 0.59; O 2.26 -2.01 -2.11; Nb 3.38 -1.75 1.18; O 3.90 0.02 1.79; O 2.71 -3.59 0.17; O 2.68 -2.34 2.84; O 4.49 -1.91 -0.35; O 3.19 4.14 -1.07; O 5.09 2.15 -0.20", "rates": {"25 °C": {"log10_prefactor_per_s": 13.9, "log10_rate_once_there_per_s": 8.4, "log10_rate_at_1_bar_per_s": -8.5, "its_range_over_the_methods": [-16.5, -8.4], "free_energy_of_reaction_eV": 0.92}, "400 °C": {"log10_prefactor_per_s": 13.1, "log10_rate_once_there_per_s": 10.7, "log10_rate_at_1_bar_per_s": -1.5, "its_range_over_the_methods": [-5.1, -1.5], "free_energy_of_reaction_eV": 1.6}, "900 °C": {"log10_prefactor_per_s": 12.9, "log10_rate_once_there_per_s": 11.5, "log10_rate_at_1_bar_per_s": 1.0, "its_range_over_the_methods": [-1.0, 1.1], "free_energy_of_reaction_eV": 2.47}}}}, {"cell": 2, "atoms_M_and_X": [16, 77], "chosen_for": "a low top", "outcome": "The path has one saddle. The barrier counts from another minimum of the molecule's, which lies 0.10 eV under the path's start. With the rest of the film held, the reacting atoms have no unstable vibration at the top, so their softest stands in for it, and any rate is rougher. In the settled film from which these energies count, M and X have parted with no gas.", "over_the_free_gas_and_the_bare_film_eV": {"before the top": {"r²SCAN+rVV10": -0.32, "r²SCAN": 0.13, "rev-vdW-DF2": -0.23, "PBE0-D3(BJ)": -0.26}, "top": {"r²SCAN+rVV10": -0.08, "r²SCAN": 0.36, "rev-vdW-DF2": 0.03, "PBE0-D3(BJ)": -0.08}, "products": {"r²SCAN+rVV10": -0.62, "r²SCAN": -0.16, "rev-vdW-DF2": -0.47, "PBE0-D3(BJ)": -0.62}}, "barrier_eV": {"r²SCAN+rVV10": 0.23, "r²SCAN": 0.23, "rev-vdW-DF2": 0.27, "PBE0-D3(BJ)": 0.19}, "r²SCAN+rVV10": {"zero-point_energies_to_add_eV": {"before the top": 0.1, "top": 0.04, "products": 0.17}, "film_relaxed_lower_by_eV": 0.66, "bare_film": {"M's_neighbours_Å": "O 1.82, O 1.83, O 1.97, O 1.97, O 2.10", "X's_neighbours_Å": "Nb 1.90, Nb 1.96", "angles_at_X_from_M_degrees": [113, 134], "distances_Å": {"M–X": 3.39}, "Bader_charges": {"M": 2.77, "X": -1.08}, "gap_at_Γ_eV": {"r²SCAN+rVV10": 3.23, "PBE0-D3(BJ)": 5.04}}, "before the top": {"distances_Å": {"M–X": 3.4, "M–Y": 2.89, "Y–H": 1.35, "X–H": 3.97}, "Bader_charges": {"M": 2.75, "X": -1.09, "Y": -0.06, "H": 0.0}, "Y's_neighbours_Å": "H 1.35, H 1.37, Nb 2.89, Nb 2.93", "other_bonds_changed": {"made": {"Nb–S(Y)": 1, "Nb–O": 4, "Nb(M)–O": 1}, "parted": {"Nb–O": 2}}, "gap_at_Γ_eV": {"r²SCAN+rVV10": 2.85, "PBE0-D3(BJ)": 4.51}}, "top": {"distances_Å": {"M–X": 3.48, "M–Y": 2.79, "Y–H": 1.46, "X–H": 1.38}, "Bader_charges": {"M": 2.73, "X": -1.14, "Y": -0.32, "H": 0.35}, "other_bonds_changed": {"made": {"Nb–O": 4, "Nb(M)–O": 1}, "parted": {"Nb–O": 2}}, "gap_at_Γ_eV": {"r²SCAN+rVV10": 2.67, "PBE0-D3(BJ)": 4.29}}, "products": {"distances_Å": {"M–X": 3.37, "M–Y": 2.75, "Y–H": 2.64, "X–H": 0.99}, "Bader_charges": {"M": 2.72, "X": -1.26, "Y": -0.48, "H": 0.67}, "Y's_neighbours_Å": "H 1.35, Nb 2.75, Nb 2.75", "other_bonds_changed": {"made": {"Nb–S(Y)": 1, "Nb–O": 4, "Nb(M)–O": 1}, "parted": {"Nb–O": 2}}, "gap_at_Γ_eV": {"r²SCAN+rVV10": 2.29, "PBE0-D3(BJ)": 3.87}}, "atoms_about_M_at_the_top_Å": "Nb(M) 0.00 0.00 0.00; O 1.00 1.42 0.57; O 1.06 -1.19 -0.93; O -1.08 -0.38 1.63; O -1.84 0.47 -0.74; O 1.06 -1.20 1.43; H(H) 1.63 1.07 -1.89; S(Y) 0.30 1.26 -2.48; H 0.18 0.00 -2.94; O 3.31 -0.27 0.82; O(X) 2.96 0.93 -1.57; O 1.50 3.57 -1.12; O 3.59 -1.76 -1.36; Nb 4.57 0.41 -0.54; Nb 3.52 1.27 -3.43; O 2.78 2.96 -3.34; O 5.04 2.10 -0.22; O 5.14 0.58 -2.49", "rates": {"25 °C": {"log10_prefactor_per_s": 13.7, "log10_rate_once_there_per_s": 9.8, "log10_rate_at_1_bar_per_s": 5.2, "its_range_over_the_methods": [-2.3, 5.2], "free_energy_of_reaction_eV": 0.03}, "400 °C": {"log10_prefactor_per_s": 13.2, "log10_rate_once_there_per_s": 11.4, "log10_rate_at_1_bar_per_s": 4.7, "its_range_over_the_methods": [1.4, 4.7], "free_energy_of_reaction_eV": 0.68}, "900 °C": {"log10_prefactor_per_s": 13.0, "log10_rate_once_there_per_s": 12.0, "log10_rate_at_1_bar_per_s": 4.7, "its_range_over_the_methods": [2.8, 4.7], "free_energy_of_reaction_eV": 1.51}}}, "doubts": ["Some of these results are doubtful; see the notes after them."], "notes_on_the_results": {"doubts": ["The path's stretches weren't all joined by saddles' own descents, so it may have a further hump."]}}, {"cell": 3, "atoms_M_and_X": [5, 82], "chosen_for": "low products", "outcome": "The path has one saddle. The barrier counts from another minimum of the molecule's, which lies 0.06 eV under the path's start. That minimum was found close by in another search, which may not be among these runs. M and X stay bonded in the products.", "over_the_free_gas_and_the_bare_film_eV": {"before the top": {"r²SCAN+rVV10": -0.31, "r²SCAN": 0.11, "rev-vdW-DF2": -0.19, "PBE0-D3(BJ)": -0.32}, "top": {"r²SCAN+rVV10": 0.21, "r²SCAN": 0.63, "rev-vdW-DF2": 0.34, "PBE0-D3(BJ)": 0.21}, "products": {"r²SCAN+rVV10": -0.7, "r²SCAN": -0.26, "rev-vdW-DF2": -0.54, "PBE0-D3(BJ)": -0.68}}, "barrier_eV": {"r²SCAN+rVV10": 0.52, "r²SCAN": 0.52, "rev-vdW-DF2": 0.53, "PBE0-D3(BJ)": 0.54}, "r²SCAN+rVV10": {"zero-point_energies_to_add_eV": {"before the top": 0.12, "top": 0.02, "products": 0.16}, "top's_imaginary_wavenumber_with_the_rest_of_the_film_held_per_cm": 831, "bare_film": {"M's_neighbours_Å": "O 1.80, O 1.83, O 1.94, O 2.03, O 2.10", "X's_neighbours_Å": "Nb 1.83, Nb 2.09", "angles_at_X_from_M_degrees": [109], "distances_Å": {"M–X": 1.83}, "Bader_charges": {"M": 2.73, "X": -1.1}, "gap_at_Γ_eV": {"r²SCAN+rVV10": 3.3, "PBE0-D3(BJ)": 5.09}}, "before the top": {"distances_Å": {"M–X": 1.86, "M–Y": 2.63, "Y–H": 1.34, "X–H": 3.83}, "Bader_charges": {"M": 2.73, "X": -1.12, "Y": 0.07, "H": 0.04}, "Y's_neighbours_Å": "H 1.34, H 1.34, Nb 2.63, Nb 3.11", "gap_at_Γ_eV": {"r²SCAN+rVV10": 3.25, "PBE0-D3(BJ)": 4.96}}, "top": {"distances_Å": {"M–X": 1.92, "M–Y": 2.73, "Y–H": 1.51, "X–H": 1.35}, "Bader_charges": {"M": 2.73, "X": -1.16, "Y": -0.31, "H": 0.37}, "gap_at_Γ_eV": {"r²SCAN+rVV10": 3.03, "PBE0-D3(BJ)": 4.66}}, "products": {"distances_Å": {"M–X": 2.04, "M–Y": 2.46, "Y–H": 2.97, "X–H": 0.98}, "Bader_charges": {"M": 2.71, "X": -1.31, "Y": -0.45, "H": 0.66}, "Y's_neighbours_Å": "H 1.34, Nb 2.46, Nb 2.96", "other_bonds_changed": {"made": {"Nb–S(Y)": 1}}, "gap_at_Γ_eV": {"r²SCAN+rVV10": 2.59, "PBE0-D3(BJ)": 4.16}}, "atoms_about_M_at_the_top_Å": "Nb(M) 0.00 0.00 0.00; O 1.66 0.00 -0.70; O(X) -1.55 0.99 -0.56; O -0.06 0.34 1.91; O -0.21 -1.88 0.64; O -0.69 -1.10 -1.69; H(H) -0.70 2.02 -0.78; S(Y) 0.59 2.65 -0.30; Nb -2.42 0.11 -2.25; H -0.21 3.27 0.57; O -0.96 1.27 -3.10; O -3.36 -0.96 -1.07; O -3.30 2.98 0.62; O -3.57 1.60 -2.25; O 1.08 5.25 1.09", "rates": {"25 °C": {"log10_prefactor_per_s": 14.5, "log10_rate_once_there_per_s": 5.7, "log10_rate_at_1_bar_per_s": 0.8, "its_range_over_the_methods": [-6.3, 0.8], "free_energy_of_reaction_eV": -0.06}, "400 °C": {"log10_prefactor_per_s": 13.7, "log10_rate_once_there_per_s": 9.8, "log10_rate_at_1_bar_per_s": 2.9, "its_range_over_the_methods": [-0.2, 2.9], "free_energy_of_reaction_eV": 0.57}, "900 °C": {"log10_prefactor_per_s": 13.5, "log10_rate_once_there_per_s": 11.2, "log10_rate_at_1_bar_per_s": 3.9, "its_range_over_the_methods": [2.1, 3.9], "free_energy_of_reaction_eV": 1.36}}}}, {"cell": 3, "atoms_M_and_X": [13, 78], "chosen_for": "a low top", "outcome": "The path has one saddle. M and X stay bonded in the products.", "over_the_free_gas_and_the_bare_film_eV": {"before the top": {"r²SCAN+rVV10": -0.31, "r²SCAN": 0.11, "rev-vdW-DF2": -0.19, "PBE0-D3(BJ)": -0.32}, "top": {"r²SCAN+rVV10": 0.09, "r²SCAN": 0.52, "rev-vdW-DF2": 0.21, "PBE0-D3(BJ)": 0.14}, "products": {"r²SCAN+rVV10": -0.52, "r²SCAN": -0.1, "rev-vdW-DF2": -0.36, "PBE0-D3(BJ)": -0.54}}, "barrier_eV": {"r²SCAN+rVV10": 0.4, "r²SCAN": 0.41, "rev-vdW-DF2": 0.39, "PBE0-D3(BJ)": 0.46}, "r²SCAN+rVV10": {"zero-point_energies_to_add_eV": {"before the top": 0.12, "top": 0.03, "products": 0.17}, "top's_imaginary_wavenumber_with_the_rest_of_the_film_held_per_cm": 751, "bare_film": {"M's_neighbours_Å": "O 1.83, O 1.89, O 1.91, O 1.97, O 2.01", "X's_neighbours_Å": "Nb 1.83, Nb 2.01", "angles_at_X_from_M_degrees": [151], "distances_Å": {"M–X": 2.01}, "Bader_charges": {"M": 2.83, "X": -1.09}, "gap_at_Γ_eV": {"r²SCAN+rVV10": 3.3, "PBE0-D3(BJ)": 5.09}}, "before the top": {"distances_Å": {"M–X": 2.03, "M–Y": 3.11, "Y–H": 1.34, "X–H": 2.58}, "Bader_charges": {"M": 2.82, "X": -1.09, "Y": 0.07, "H": 0.04}, "Y's_neighbours_Å": "H 1.34, H 1.34, Nb 2.63, Nb 3.11", "other_bonds_changed": {"made": {"Nb–S(Y)": 1}}, "gap_at_Γ_eV": {"r²SCAN+rVV10": 3.25, "PBE0-D3(BJ)": 4.96}}, "top": {"distances_Å": {"M–X": 2.11, "M–Y": 3.01, "Y–H": 1.52, "X–H": 1.36}, "Bader_charges": {"M": 2.81, "X": -1.13, "Y": -0.32, "H": 0.37}, "other_bonds_changed": {"made": {"Nb–S(Y)": 1}}, "gap_at_Γ_eV": {"r²SCAN+rVV10": 3.03, "PBE0-D3(BJ)": 4.66}}, "products": {"distances_Å": {"M–X": 2.19, "M–Y": 2.84, "Y–H": 4.07, "X–H": 1.02}, "Bader_charges": {"M": 2.8, "X": -1.23, "Y": -0.48, "H": 0.64}, "Y's_neighbours_Å": "H 1.34, Nb 2.51, Nb 2.84", "other_bonds_changed": {"made": {"Nb–S(Y)": 1}}, "gap_at_Γ_eV": {"r²SCAN+rVV10": 2.42, "PBE0-D3(BJ)": 3.98}}, "atoms_about_M_at_the_top_Å": "Nb(M) 0.00 0.00 0.00; O 1.31 0.74 -1.04; O -1.05 -1.03 -1.14; O -1.22 1.32 0.67; O 0.97 -1.67 0.49; O(X) 0.71 0.29 1.96; H(H) -0.28 -0.54 2.40; S(Y) -1.48 -1.45 2.19; O 3.32 -0.28 1.32; H -2.53 -0.71 2.58; Nb 2.14 0.17 3.21; O -1.21 1.22 3.66; O 2.15 -1.73 3.00; O 2.12 2.25 3.02; O -0.45 -4.06 1.93; O 1.05 0.15 4.74; Nb -2.16 -3.93 2.59; O -3.72 -3.03 2.10", "rates": {"25 °C": {"log10_prefactor_per_s": 14.1, "log10_rate_once_there_per_s": 7.3, "log10_rate_at_1_bar_per_s": 2.4, "its_range_over_the_methods": [-4.7, 2.4], "free_energy_of_reaction_eV": 0.13}, "400 °C": {"log10_prefactor_per_s": 13.4, "log10_rate_once_there_per_s": 10.3, "log10_rate_at_1_bar_per_s": 3.5, "its_range_over_the_methods": [0.3, 3.5], "free_energy_of_reaction_eV": 0.79}, "900 °C": {"log10_prefactor_per_s": 13.2, "log10_rate_once_there_per_s": 11.4, "log10_rate_at_1_bar_per_s": 4.1, "its_range_over_the_methods": [2.2, 4.1], "free_energy_of_reaction_eV": 1.63}}}}, {"cell": 3, "atoms_M_and_X": [16, 100], "chosen_for": "being typical", "outcome": "The path has one saddle. The barrier counts from another minimum of the molecule's, which lies 0.12 eV under the path's start. The molecule rests on another atom than M, and the barrier includes its move from there, where it may split more easily. M and X stay bonded in the products.", "over_the_free_gas_and_the_bare_film_eV": {"before the top": {"r²SCAN+rVV10": -0.06, "r²SCAN": 0.36, "rev-vdW-DF2": 0.03, "PBE0-D3(BJ)": -0.08}, "top": {"r²SCAN+rVV10": 0.97, "r²SCAN": 1.39, "rev-vdW-DF2": 1.06, "PBE0-D3(BJ)": 0.98}, "products": {"r²SCAN+rVV10": 0.8, "r²SCAN": 1.21, "rev-vdW-DF2": 0.91, "PBE0-D3(BJ)": 0.76}}, "barrier_eV": {"r²SCAN+rVV10": 1.03, "r²SCAN": 1.03, "rev-vdW-DF2": 1.03, "PBE0-D3(BJ)": 1.06}, "r²SCAN+rVV10": {"zero-point_energies_to_add_eV": {"before the top": 0.11, "top": 0.02, "products": 0.14}, "top's_imaginary_wavenumber_with_the_rest_of_the_film_held_per_cm": 760, "bare_film": {"M's_neighbours_Å": "O 1.81, O 1.88, O 1.90, O 2.01, O 2.04", "X's_neighbours_Å": "Nb 1.84, Nb 2.01", "angles_at_X_from_M_degrees": [141], "distances_Å": {"M–X": 2.01}, "Bader_charges": {"M": 2.82, "X": -1.14}, "gap_at_Γ_eV": {"r²SCAN+rVV10": 3.3, "PBE0-D3(BJ)": 5.09}}, "before the top": {"distances_Å": {"M–X": 2.02, "M–Y": 4.09, "Y–H": 1.34, "X–H": 4.39}, "Bader_charges": {"M": 2.82, "X": -1.13, "Y": 0.12, "H": 0.0}, "Y's_neighbours_Å": "H 1.34, H 1.35, Nb 2.89", "other_bonds_changed": {"made": {"Nb–S(Y)": 1}}, "gap_at_Γ_eV": {"r²SCAN+rVV10": 2.66, "PBE0-D3(BJ)": 4.25}}, "top": {"distances_Å": {"M–X": 2.21, "M–Y": 2.58, "Y–H": 1.66, "X–H": 1.21}, "Bader_charges": {"M": 2.77, "X": -1.16, "Y": -0.36, "H": 0.45}, "gap_at_Γ_eV": {"r²SCAN+rVV10": 2.63, "PBE0-D3(BJ)": 4.19}}, "products": {"distances_Å": {"M–X": 2.25, "M–Y": 2.4, "Y–H": 4.16, "X–H": 0.97}, "Bader_charges": {"M": 2.72, "X": -1.26, "Y": -0.42, "H": 0.64}, "Y's_neighbours_Å": "H 1.34, Nb 2.40", "gap_at_Γ_eV": {"r²SCAN+rVV10": 2.02, "PBE0-D3(BJ)": 3.51}}, "atoms_about_M_at_the_top_Å": "Nb(M) 0.00 0.00 0.00; O 0.82 1.26 -1.05; O 1.16 -0.71 1.28; O -1.28 0.86 1.13; O -1.29 -0.39 -1.52; O(X) -1.10 -1.86 0.49; H(H) -0.34 -2.24 -0.36; S(Y) 0.91 -1.95 -1.43; O 1.83 1.86 1.39; H 1.83 -2.37 -0.56; Nb -1.68 -3.24 1.62; O -0.75 -2.85 3.17; O -0.90 -4.41 0.29; O -3.46 -2.77 1.91; O 1.76 -4.69 -0.64", "rates": {"25 °C": {"log10_prefactor_per_s": 14.1, "log10_rate_once_there_per_s": -3.3, "log10_rate_at_1_bar_per_s": -12.2, "its_range_over_the_methods": [-19.2, -12.2], "free_energy_of_reaction_eV": 1.4}, "400 °C": {"log10_prefactor_per_s": 13.4, "log10_rate_once_there_per_s": 5.6, "log10_rate_at_1_bar_per_s": -2.9, "its_range_over_the_methods": [-6.0, -2.9], "free_energy_of_reaction_eV": 1.99}, "900 °C": {"log10_prefactor_per_s": 13.2, "log10_rate_once_there_per_s": 8.7, "log10_rate_at_1_bar_per_s": 0.5, "its_range_over_the_methods": [-1.2, 0.5], "free_energy_of_reaction_eV": 2.72}}}}, {"cell": 3, "atoms_M_and_X": [27, 45], "chosen_for": "being typical", "outcome": "By DFT, the molecule splits at another bond first, so only these products are given, as DFT relaxed them from the potential's.", "over_the_free_gas_and_the_bare_film_eV": {"products": {"r²SCAN+rVV10": 0.43, "r²SCAN": 0.94, "rev-vdW-DF2": 0.45, "PBE0-D3(BJ)": 0.84}}, "r²SCAN+rVV10": {"zero-point_energies_to_add_eV": {"products": 0.17}, "bare_film": {"M's_neighbours_Å": "O 1.86, O 1.88, O 1.90, O 2.03, O 2.09, O 2.19", "X's_neighbours_Å": "Nb 1.86, Nb 1.96", "angles_at_X_from_M_degrees": [145], "distances_Å": {"M–X": 1.86}, "Bader_charges": {"M": 2.87, "X": -1.12}, "gap_at_Γ_eV": {"r²SCAN+rVV10": 3.3, "PBE0-D3(BJ)": 5.09}}, "products": {"distances_Å": {"M–X": 3.18, "M–Y": 2.44, "Y–H": 3.83, "X–H": 0.97}, "Bader_charges": {"M": 2.7, "X": -1.28, "Y": -0.4, "H": 0.64}, "Y's_neighbours_Å": "H 1.34, Nb 2.44", "other_bonds_changed": {"made": {"Nb–O(X)": 1, "Nb–O": 4, "Nb(M)–O": 1}}, "gap_at_Γ_eV": {"r²SCAN+rVV10": 2.24, "PBE0-D3(BJ)": 3.77}}, "atoms_about_M_in_the_products_Å": "Nb(M) 0.00 0.00 0.00; O -1.41 1.08 0.61; O 1.11 0.76 1.45; O 0.76 1.50 -1.05; O 1.14 -0.85 -1.62; O 1.13 -1.64 1.06; O -1.32 -0.04 -1.94; S(Y) -1.22 -2.12 0.00; H(H) -0.83 0.62 2.65; H -2.30 -1.78 -0.72; O(X) -0.65 -0.22 3.10; Nb 1.67 -0.54 2.71; Nb -2.72 2.21 1.49; O -3.19 0.19 2.69; O -1.76 2.47 3.12; Nb -2.33 -0.97 4.02; O -3.93 -2.72 0.46; O 1.54 -0.33 4.70; O -0.94 -1.93 4.84", "rates": {"25 °C": {"free_energy_of_reaction_eV": 1.08}, "400 °C": {"free_energy_of_reaction_eV": 1.71}, "900 °C": {"free_energy_of_reaction_eV": 2.5}}}}], "run_times": ["r²SCAN+rVV10 relaxation of the film alone, in VASP, 3 runs (105 atoms): 1,381 to 1,860 s each on 16 vCPUs (AMD EPYC).", "a search for the reaction's paths with the learned potential PET-MAD and D3(BJ), 3 runs (108 atoms): 4,337 to 9,352 s each on 8 vCPUs (AMD EPYC).", "r²SCAN+rVV10 search for the saddle and its two sides, in VASP, with the learned potential PET-MAD choosing the steps, 6 runs (108 atoms): 2,287 to 9,312 s each on 16 vCPUs (AMD EPYC, Intel Xeon).", "r²SCAN+rVV10 relaxation of the products, in VASP, with the learned potential PET-MAD choosing the steps, 6 runs (108 atoms): 438 to 1,052 s each on 16 vCPUs (AMD EPYC, Intel Xeon).", "r²SCAN+rVV10 relaxation of the film once the gas is taken out, in VASP, with the learned potential PET-MAD choosing the steps, 6 runs (105 atoms): 559 to 3,901 s each on 16 vCPUs (AMD EPYC, Intel Xeon).", "single points in r²SCAN+rVV10, then rev-vdW-DF2, then r²SCAN, then PBE0-D3(BJ), in VASP, 19 runs (3 to 108 atoms): 213 to 7,340 s each on 16 vCPUs (AMD EPYC, Intel Xeon).", "r²SCAN+rVV10 vibrations of the reacting atoms, by finite differences, in VASP, 22 runs (105 to 108 atoms): 1,232 to 5,331 s each on 16 vCPUs (AMD EPYC, Intel Xeon).", "r²SCAN+rVV10 single points with no spin, opposed spins and as a triplet, in VASP, 11 runs (108 atoms): 1,074 to 2,546 s each on 16 vCPUs (AMD EPYC, Intel Xeon).", "r²SCAN+rVV10 relaxation and vibrations of the free gas, in VASP (3 atoms): 383 s on 16 vCPUs (AMD EPYC)."]}